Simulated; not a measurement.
{"formula": "AcPd4Al", "space_group": "Cmmm", "property": "electric field gradients and quadrupole couplings", "method": {"name": "r²SCAN", "program": "our DFT code", "known_error": "In our tests on 74 crystals, 83 quadrupole couplings of various elements lay typically 10% from the measured ones, and within 25% four times in five, though small ones can be far off."}, "notes": ["The gradients are for atoms at rest. Vzz is the tensor's principal value of largest size. A coupling is the size of eQVzz/h, for the isotope's tabulated quadrupole moment Q (Stone, IAEA, INDC(NDS)-0833, 2021). A site's number counts its element's sites in the structure's order.", "We haven't compared a gradient at Ac with measurement, so the known error doesn't cover it.", "The values leave out spin–orbit coupling."], "caution": "Some of these results are doubtful; see the notes after them.", "values": {"sites": {"Ac": {"Vzz_1e21_V_per_m2": 20.1, "asymmetry": 0.6}, "Pd1": {"Vzz_1e21_V_per_m2": 10.3, "asymmetry": 0.71, "isotope": "105Pd", "quadrupole_coupling_size_MHz": 164, "highest_NQR_line_MHz": 45.4}, "Pd2": {"Vzz_1e21_V_per_m2": -8.87, "asymmetry": 0.12, "isotope": "105Pd", "quadrupole_coupling_size_MHz": 142, "highest_NQR_line_MHz": 42.3}, "Al": {"Vzz_1e21_V_per_m2": 2.86, "asymmetry": 0.78, "Vzz_axis": "along a", "isotope": "27Al", "quadrupole_coupling_size_MHz": 10.2, "highest_NQR_line_MHz": 2.79}}}, "structure": {"cell": {"a": 5.769, "b": 8.855, "c": 4.414}, "sites": [["Ac", "2a", 0, 0, 0], ["Pd", "4f", 0.25, 0.25, 0.5], ["Pd", "4i", 0, 0.343, 0], ["Al", "2c", 0.5, 0, 0.5]], "relaxed_in": "r²SCAN", "starting_structure": "a guess, made by putting other elements into another crystal's structure, and relaxing or resizing it with learned potentials"}, "ground_state": {"method": "r²SCAN", "program": "our DFT code", "energy_above_hull_meV_per_atom": 0, "magnetic_order": "none"}, "notes_on_the_results": {"notes": ["By Löwdin's projections, Al's p orbital along the axis of Vzz holds 0.64 electrons, and the two across it 0.79 each on average. These counts move charge from anions to cations, so they compare only between sites with like neighbours, and to about 0.03 electron. In our tests an imbalance of under 0.2 electron followed the gradient poorly.", "The gradient at Pd1 and Pd2 is what is left of large parts that cancel. In our repeats of gradients over 0.3 × 10²¹ V/m² that passed our other checks, our DFT code's and VASP's sizes differed by over a quarter at 3 of 36 sites of Pd and 12 of 55 of Pt.", "At Ac, Pd1 and Pd2, a coarser mesh of k-points may change the gradient by up to a quarter, or by 0.04 × 10²¹ V/m² where it is small."]}, "run_times": {"this_property": ["Our DFT code, r²SCAN single point with electric field gradients (6 atoms, 3,840 k-points): 35 s on 16 vCPUs (Intel Xeon).", "Our DFT code, r²SCAN single point with electric field gradients (6 atoms, 1,728 k-points): 55 s on 4 vCPUs (Intel Xeon).", "Our DFT code, r²SCAN single point (6 atoms, 768 k-points): 31 s on 4 vCPUs (Intel Xeon).", "Together these used 15 vCPU-minutes."]}}